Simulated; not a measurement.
{"material": "amorphous La₀.₈Hf₀.₂O₁.₆ on 4H-SiC", "family": "amorphous insulators on GaN and silicon carbide", "design": {"channel": "4H-SiC", "host": "La", "guest": "Hf", "share": 0.2, "nitrogen": 0}, "what": "one cell of amorphous La₀.₈Hf₀.₂O₁.₆", "formula": "Hf7La28O56", "method": "Quenched from the melt with the learned potential PET-MAD, which also gave the vibrations, and relaxed with its cell in r²SCAN (our DFT code). The gap with vibrations is from one snapshot, so its difference from the gap at rest is noisy. A gap is at Γ. It passes over one filled level for every 20 anions, and up to as many empty ones that are spread over fewer than ten atoms. The optical permittivity is from r²SCAN in VASP.", "check_against_measurements": {"summary": "Barriers for holes were compared with 18 photoemission values from three groups, mostly of simple oxides on GaN. A change of insulator within one group's values was 0.63 eV off, against 1.03 eV for predicting no change, but among the metal oxides alone it was hardly better than predicting no change. Barriers for electrons failed the same check (1.6 eV off, no better than no change), and oxynitrides, the interface's own dipole and the other properties are unchecked.", "properties": {"barrier for holes": {"bar": "missed, with an error in a change of 0.63 eV, where 0.5 was allowed and predicting no change gives 1.03", "least_change_taken_as_resolved": "0.65 eV"}}, "failed": {"barrier for electrons": "an error in a change of 1.63 eV, against a bar of 0.50 and 1.60 for predicting no change"}}, "known_limit": "Against 12 measured cases on GaN and SiC, ten of this method's conduction edges were within about 0.8 eV, as often high as low. MgO's was about 3 eV too low, and that of an oxide of Al and Ti 1.5 eV too high. So a change in the barrier for electrons between insulators was no better than predicting none.", "caveats": ["By our own rule, a cell is partly crystallised if its cations' strongest Bragg peak is over half a perfect crystal's. Glassy ones have 0.15 to 0.4 of it, and some lie between.", "The hybrid's gaps of these glasses can miss those of real films by about 2 eV either way. Silica's is 9.9 eV against a measured 8.9 (Afanas'ev and Stesmans, 2000), and MgO's barriers on GaN are 2.3 eV for holes and 0.1 for electrons, against a measured 1.2 and 2.8 (Supardan and colleagues, 2019)."], "quench_ps": 13.8, "partly_crystallised": false, "density_g_cm3": 6.677, "optical_permittivity_zz": 4.206, "gap_ev": {"r2scan": 4.0, "hse06": 5.006, "dielectric_dependent_pbe0": 5.642, "dielectric_dependent_pbe0_with_vibrations": 5.528}, "cations": {"Hf": {"anions_around": 5.571, "median_bond_angstrom": 2.07}, "La": {"anions_around": 6.571, "median_bond_angstrom": 2.476}}, "largest_force_left_ev_angstrom": 0.02, "structure_from_learned_potential": {"lattice_angstrom": [[11.411, 0.0, 0.0], [0.0, 11.411, 0.0], [0.0, 0.0, 11.411]], "sites_fractional": [["La", 0.2772, 0.6793, 0.4494], ["La", 0.0897, 0.2192, 0.8826], ["O", 0.5382, 0.3815, 0.7096], ["O", 0.4429, 0.7903, 0.349], ["La", 0.607, 0.64, 0.9915], ["O", 0.842, 0.575, 0.7378], ["La", 0.8827, 0.1855, 0.1108], ["O", 0.2119, 0.0567, 0.4825], ["La", 0.8325, 0.8499, 0.0823], ["La", 0.0722, 0.7689, 0.742], ["O", 0.7658, 0.3318, 0.6411], ["O", 0.541, 0.211, 0.8975], ["La", 0.8443, 0.3532, 0.4526], ["La", 0.3795, 0.2671, 0.7733], ["O", 0.4747, 0.4749, 0.9899], ["O", 0.9906, 0.6038, 0.2326], ["O", 0.5124, 0.0539, 0.0984], ["Hf", 0.8884, 0.9971, 0.8037], ["O", 0.7808, 0.8136, 0.278], ["O", 0.1578, 0.798, 0.3389], ["La", 0.75, 0.7701, 0.6895], ["O", 0.586, 0.6938, 0.8005], ["O", 0.0727, 0.9956, 0.8444], ["O", 0.0959, 0.1151, 0.0807], ["O", 0.2968, 0.8266, 0.6213], ["O", 0.6116, 0.5867, 0.2088], ["O", 0.6327, 0.5642, 0.5949], ["O", 0.3738, 0.5992, 0.6816], ["O", 0.3773, 0.6739, 0.088], ["O", 0.2397, 0.2742, 0.2632], ["Hf", 0.7916, 0.9648, 0.3846], ["La", 0.4258, 0.5011, 0.2147], ["La", 0.1386, 0.9947, 0.2931], ["La", 0.4321, 0.9509, 0.4717], ["O", 0.6247, 0.8396, 0.0316], ["Hf", 0.7045, 0.4645, 0.7268], ["O", 0.5485, 0.8059, 0.5827], ["O", 0.2394, 0.556, 0.2843], ["O", 0.7021, 0.4456, 0.907], ["La", 0.1664, 0.7092, 0.1484], ["O", 0.9331, 0.1582, 0.7497], ["La", 0.3268, 0.2283, 0.4425], ["La", 0.2698, 0.0081, 0.7212], ["O", 0.2757, 0.0853, 0.9163], ["O", 0.2719, 0.9385, 0.1306], ["O", 0.7752, 0.0528, 0.2302], ["O", 0.4778, 0.3035, 0.1477], ["O", 0.0945, 0.6359, 0.5455], ["La", 0.3319, 0.1608, 0.1074], ["Hf", 0.1526, 0.9524, 0.9948], ["O", 0.8046, 0.5551, 0.3927], ["O", 0.8184, 0.1366, 0.4776], ["O", 0.4355, 0.9072, 0.8104], ["O", 0.4325, 0.1111, 0.6299], ["O", 0.9695, 0.3511, 0.0073], ["O", 0.4, 0.0776, 0.3104], ["O", 0.2536, 0.3535, 0.9022], ["Hf", 0.4687, 0.4869, 0.5844], ["O", 0.8171, 0.0342, 0.9665], ["O", 0.7871, 0.8086, 0.4982], ["Hf", 0.4486, 0.7648, 0.7124], ["La", 0.5921, 0.0069, 0.9121], ["La", 0.6456, 0.1595, 0.5983], ["La", 0.4576, 0.8613, 0.1589], ["O", 0.5453, 0.2698, 0.4456], ["O", 0.1342, 0.541, 0.0399], ["O", 0.8951, 0.8135, 0.8493], ["O", 0.8114, 0.6423, 0.0389], ["O", 0.9191, 0.3335, 0.261], ["La", 0.9421, 0.5338, 0.9217], ["O", 0.7116, 0.3036, 0.1226], ["La", 0.2847, 0.5558, 0.9137], ["O", 0.0285, 0.3251, 0.5111], ["La", 0.6341, 0.6839, 0.4047], ["O", 0.9688, 0.96, 0.3903], ["O", 0.1848, 0.2043, 0.7], ["O", 0.1884, 0.7921, 0.917], ["O", 0.0384, 0.8782, 0.1111], ["La", 0.594, 0.1636, 0.2668], ["La", 0.014, 0.1104, 0.5647], ["La", 0.8045, 0.5076, 0.1956], ["La", 0.1007, 0.4127, 0.203], ["O", 0.4547, 0.5511, 0.4226], ["Hf", 0.5865, 0.3386, 0.003], ["O", 0.1046, 0.5631, 0.7939], ["O", 0.7209, 0.9857, 0.7369], ["O", 0.3207, 0.3853, 0.5842], ["O", 0.9666, 0.9224, 0.6505], ["La", 0.9567, 0.7191, 0.3997], ["O", 0.6221, 0.0143, 0.4314], ["La", 0.1284, 0.4491, 0.627]]}, "structure_after_r2scan": {"lattice_angstrom": [[11.495, 0.069, 0.046], [0.069, 11.192, -0.137], [0.046, -0.137, 11.668]], "sites_fractional": [["La", 0.2829, 0.6804, 0.4509], ["La", 0.0975, 0.2257, 0.8783], ["O", 0.5518, 0.3642, 0.6827], ["O", 0.4424, 0.7986, 0.3536], ["La", 0.5973, 0.6428, 0.9837], ["O", 0.828, 0.5903, 0.7291], ["La", 0.8805, 0.1908, 0.1078], ["O", 0.1946, 0.0463, 0.4739], ["La", 0.8254, 0.8481, 0.0886], ["La", 0.065, 0.7677, 0.754], ["O", 0.7806, 0.3476, 0.648], ["O", 0.5373, 0.2126, 0.8967], ["La", 0.8687, 0.3605, 0.4662], ["La", 0.3891, 0.2777, 0.7576], ["O", 0.464, 0.4722, 0.9715], ["O", 0.9911, 0.609, 0.2166], ["O", 0.5129, 0.0575, 0.1065], ["Hf", 0.886, 0.9959, 0.8215], ["O", 0.7481, 0.8263, 0.2752], ["O", 0.158, 0.7925, 0.3343], ["La", 0.7495, 0.7834, 0.6788], ["O", 0.5899, 0.6528, 0.7792], ["O", 0.0802, 0.9806, 0.84], ["O", 0.0775, 0.1174, 0.0586], ["O", 0.3218, 0.8375, 0.6106], ["O", 0.6063, 0.5808, 0.1946], ["O", 0.6306, 0.5505, 0.567], ["O", 0.3329, 0.6096, 0.7007], ["O", 0.3877, 0.688, 0.0877], ["O", 0.1964, 0.2304, 0.2596], ["Hf", 0.7892, 0.9684, 0.3854], ["La", 0.411, 0.5119, 0.199], ["La", 0.1218, 0.993, 0.2894], ["La", 0.443, 0.9653, 0.4803], ["O", 0.6222, 0.8416, 0.0304], ["Hf", 0.6878, 0.4831, 0.7204], ["O", 0.5579, 0.7983, 0.5794], ["O", 0.2299, 0.5437, 0.3059], ["O", 0.694, 0.4466, 0.8974], ["La", 0.1603, 0.7036, 0.1512], ["O", 0.938, 0.1577, 0.7696], ["La", 0.265, 0.2296, 0.4434], ["La", 0.2871, 0.9979, 0.7397], ["O", 0.2766, 0.087, 0.9275], ["O", 0.2681, 0.9472, 0.1341], ["O", 0.7827, 0.0669, 0.2418], ["O", 0.4724, 0.3127, 0.1446], ["O", 0.0939, 0.6481, 0.5558], ["La", 0.3333, 0.159, 0.117], ["Hf", 0.1484, 0.9533, 0.9995], ["O", 0.8152, 0.5575, 0.3883], ["O", 0.8359, 0.1395, 0.4952], ["O", 0.4458, 0.8703, 0.8208], ["O", 0.4494, 0.1011, 0.6496], ["O", 0.97, 0.3625, 0.0125], ["O", 0.4091, 0.1088, 0.329], ["O", 0.2308, 0.3836, 0.8267], ["Hf", 0.5091, 0.4307, 0.5214], ["O", 0.8057, 0.0334, 0.9756], ["O", 0.7887, 0.8081, 0.4907], ["Hf", 0.452, 0.7423, 0.7017], ["La", 0.5867, 0.0056, 0.916], ["La", 0.6716, 0.167, 0.6173], ["La", 0.4603, 0.864, 0.1676], ["O", 0.5982, 0.305, 0.4403], ["O", 0.2069, 0.5028, 0.0743], ["O", 0.8913, 0.8153, 0.865], ["O", 0.7991, 0.6417, 0.0372], ["O", 0.9087, 0.334, 0.2673], ["La", 0.9085, 0.5289, 0.908], ["O", 0.7071, 0.3069, 0.1141], ["La", 0.2827, 0.5729, 0.9085], ["O", 0.0655, 0.326, 0.5112], ["La", 0.6316, 0.6864, 0.3995], ["O", 0.9634, 0.9444, 0.3958], ["O", 0.1947, 0.1775, 0.6958], ["O", 0.1816, 0.7806, 0.9372], ["O", 0.0348, 0.8822, 0.1159], ["La", 0.5967, 0.1772, 0.2698], ["La", 0.0158, 0.0906, 0.5817], ["La", 0.7997, 0.506, 0.1957], ["La", 0.0958, 0.4094, 0.2106], ["O", 0.4557, 0.5473, 0.4056], ["Hf", 0.5817, 0.3422, 0.9996], ["O", 0.0797, 0.5728, 0.8097], ["O", 0.7217, 0.9961, 0.7497], ["O", 0.3431, 0.3793, 0.5675], ["O", 0.9416, 0.9131, 0.6625], ["La", 0.9633, 0.7155, 0.4075], ["O", 0.6309, 0.0337, 0.4427], ["La", 0.1562, 0.4657, 0.6446]]}, "run_times": ["r²SCAN and HSE06 on the channel's crystal in our DFT code (8 atoms): 8 s on 16 vCPUs (Intel Xeon).", "melt, quench and vibrations of the glass with PET-MAD, 6 runs (91 atoms): 1,328 to 1,493 s each on 4 vCPUs (AMD EPYC).", "r²SCAN relaxation of the glass in our DFT code, 6 runs (91 atoms): 168 to 348 s each on 16 vCPUs (AMD EPYC, Intel Xeon).", "levels of the glass in our DFT code, once with HSE06 and twice with dielectric-dependent PBE0, 6 runs (91 atoms): 283 to 843 s each on 16 vCPUs (AMD EPYC, Intel Xeon).", "melt and quench of the insulator on the channel with PET-MAD, 10 runs (271 atoms): 712 to 1,707 s each on 16 vCPUs (AMD EPYC, Intel Xeon).", "r²SCAN relaxation of the stack in our DFT code, 10 runs (367 atoms): 239 to 702 s each on 16 vCPUs (AMD EPYC, Intel Xeon)."]}